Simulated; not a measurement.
{"formula": "SiTe", "space_group": "Cmc2_1", "property": "Seebeck coefficient against doping and temperature", "of": {"carriers": "electrons"}, "method": {"name": "Boltzmann equation at a constant relaxation time, on r²SCAN's bands with spin–orbit coupling and without rVV10", "program": "The DFT code and BoltzTraP2 26.3.1", "known_error": "In our tests on 18 doped crystals with gaps under 1 eV in r²SCAN, it missed 76 measured coefficients by 24 μV/K in the median, and nine in ten by under 100."}, "notes": ["BoltzTraP2 interpolated the bands from 634 k-points that symmetry leaves distinct, and misses further points near the edges by about 1 meV.", "The undoped values hang on the gap, and the coefficient above all on the assumption that electrons and holes have the same relaxation time. At 300 K they hold only for a perfect crystal, since a real one's defects can outnumber so few carriers. At 300 K the coefficient can be tens of μV/K off, since the sums count no state over 18 kT from the Fermi level.", "Each mass is that of one parabolic band with as many electrons and the same conductivity or Seebeck coefficient. Those are of the electrons alone, and count the undoped crystal's own among them.", "The values without an axis are for grains of all orientations side by side.", "While one sign of carrier conducts, the coefficient depends on how the relaxation time changes with energy, and not on its length. The second set of values has scattering in proportion to the density of states, which in doped crystals missed measurements by more, nearly always falling short, and sometimes had the wrong sign.", "Doping only moves the Fermi level in the static crystal's bands, which is crude at 10²¹ per cm³. Phonon drag and polarons are left out, and whether the crystal can be so doped or so heated isn't calculated.", "The remaining notes are on the crystal's structure and ground state.", "Without spin–orbit coupling, a narrow gap in r²SCAN+rVV10 of a compound of Sb, Te, Hg or Tl can be too wide as well as too narrow."], "caution": "Some of these results are doubtful; see the notes after them.", "structure": {"cell": {"a": 3.839, "b": 14.69, "c": 4.066}, "sites": [["Si", "4a", 0, 0.0414, 0], ["Te", "4a", 0, 0.3496, 0.3936]], "relaxed_in": "r²SCAN+rVV10", "starting_structure": "a calculated one from the Alexandria database"}, "values": {"net_doping_per_cm3": [1e+18, 1e+19, 1e+20, 1e+21], "seebeck_coefficient_microvolt_per_K": {"300 K": [-420, -228, -76, -30], "600 K": [-479, -313, -134, -60], "900 K": [-206, -326, -184, -90]}, "seebeck_coefficient_with_scattering_by_density_of_states_microvolt_per_K": {"300 K": [-363, -177, -49, 12], "600 K": [-449, -262, -93, 19], "900 K": [-352, -298, -126, 10]}, "seebeck_coefficient_by_axis_microvolt_per_K": {"a": {"300 K": [-422, -231, -77, -26], "600 K": [-494, -314, -133, -58], "900 K": [-310, -342, -182, -96]}, "b": {"300 K": [-408, -215, -62, -24], "600 K": [-462, -292, -113, -52], "900 K": [-199, -303, -158, -82]}, "c": {"300 K": [-424, -233, -80, -33], "600 K": [-480, -320, -141, -62], "900 K": [-176, -327, -192, -90]}}, "conductivity_over_relaxation_time_1e18_per_ohm_m_s": {"300 K": [0.11, 1.1, 9.4, 56], "600 K": [0.1, 0.96, 8.8, 55], "900 K": [0.42, 0.97, 8.0, 53]}, "conductivity_over_relaxation_time_by_axis_1e18_per_ohm_m_s": {"a": {"300 K": [0.068, 0.68, 6.1, 34], "600 K": [0.066, 0.62, 5.7, 33], "900 K": [0.24, 0.62, 5.2, 33]}, "b": {"300 K": [0.078, 0.75, 5.5, 21], "600 K": [0.065, 0.6, 4.9, 20], "900 K": [0.24, 0.55, 4.2, 20]}, "c": {"300 K": [0.18, 1.8, 16, 110], "600 K": [0.18, 1.7, 16, 110], "900 K": [0.79, 1.8, 15, 110]}}, "undoped_seebeck_coefficient_microvolt_per_K": {"300 K": -386, "600 K": -222, "900 K": -156}, "undoped_seebeck_coefficient_with_scattering_by_density_of_states_microvolt_per_K": {"300 K": -838, "600 K": -501, "900 K": -351}, "undoped_seebeck_coefficient_by_axis_microvolt_per_K": {"a": {"300 K": -782, "600 K": -406, "900 K": -282}, "b": {"300 K": -486, "600 K": -246, "900 K": -152}, "c": {"300 K": -236, "600 K": -160, "900 K": -120}}, "undoped_conductivity_over_relaxation_time_1e18_per_ohm_m_s": {"300 K": 2.7e-05, "600 K": 0.03, "900 K": 0.39}, "undoped_conductivity_over_relaxation_time_by_axis_1e18_per_ohm_m_s": {"a": {"300 K": 1.4e-05, "600 K": 0.017, "900 K": 0.22}, "b": {"300 K": 1.8e-05, "600 K": 0.019, "900 K": 0.22}, "c": {"300 K": 4.9e-05, "600 K": 0.056, "900 K": 0.74}}, "undoped_carriers_of_each_sign_per_cm3": {"300 K": 170000000000000.0, "600 K": 2.2e+17, "900 K": 3.2e+18}, "fermi_level_above_the_conduction_band_bottom_eV": {"300 K": [-0.06, 0.01, 0.12, 0.47], "600 K": [-0.18, -0.06, 0.1, 0.45], "900 K": [-0.22, -0.13, 0.07, 0.43]}, "conductivity_mass_in_electron_masses": {"300 K": [0.26, 0.26, 0.3, 0.51], "600 K": [0.29, 0.29, 0.32, 0.51], "900 K": [0.32, 0.33, 0.35, 0.53]}, "seebeck_mass_in_electron_masses": {"300 K": [0.56, 0.57, 0.56, 1.0], "600 K": [0.56, 0.57, 0.56, 1.0], "900 K": [0.58, 0.59, 0.6, 1.1]}, "highest_power_factor_over_relaxation_time_1e10_W_per_m_K2_s": {"300 K": 6.7, "600 K": 20, "900 K": 43}, "doping_at_that_power_factor_per_cm3": {"300 K": 3e+19, "600 K": 1e+21, "900 K": 1e+21}, "seebeck_coefficient_at_that_power_factor_microvolt_per_K": {"300 K": -141, "600 K": -60, "900 K": -90}, "with_a_coefficient_of_at_least_100_microvolt_per_K": {"highest_power_factor_over_relaxation_time_1e10_W_per_m_K2_s": {"600 K": 16, "900 K": 33}, "doping_at_that_power_factor_per_cm3": {"600 K": 8e+19, "900 K": 5e+20}, "seebeck_coefficient_at_that_power_factor_microvolt_per_K": {"600 K": -153, "900 K": -100}}, "gap_of_these_bands_eV": 0.6}, "ground_state": {"method": "r²SCAN+rVV10", "program": "dft", "energy_above_hull_meV_per_atom": 58, "magnetic_order": "none"}, "notes_on_the_results": {"notes": ["The undoped crystal's own electrons and holes change the coefficient by 10 μV/K or more up to 10¹⁸ per cm³ at 600 K and up to 10¹⁹ at 900 K, and the second set's often at heavier doping and lower temperature too. Those values hang on the gap, and on giving electrons and holes the same relaxation time. r²SCAN usually makes a gap too narrow. HSE06 gives these bands a gap of 0.91 eV.", "The bands have a gap of 0.60 eV, against a gap of 0.67 eV without spin–orbit coupling.", "Within 0.3 eV of their bottom, the conduction bands have minima at the zone-boundary point k = (0.5, 0.5, 0) (2 valleys). Here k is in the reciprocal axes of the conventional cell. Valleys with a barrier of under 15 meV between them count as one.", "The highest power factor is sought among the dopings of 10¹⁷ to 10²¹ per cm³ that give the coefficient the carriers' own sign, and leave the Fermi level within 0.5 eV of the gap. At 600 and 900 K it is still rising at one of those limits. At 600 and 900 K its coefficient is under 100 μV/K in size, so the carriers' own conduction of heat would leave a poor thermoelectric.", "The remaining notes are on the crystal's structure and ground state.", "The crystal's relaxation began in space group P2_1 with 4 atoms in the primitive cell, and ended within 0.03 Å of the higher symmetry of space group Cmc2_1."]}, "run_times": {"this_property": ["r²SCAN single point, 2 runs (4 atoms): 5 s (72 k-points) and 8 s (336 k-points) on 4 vCPUs (Intel Xeon).", "r²SCAN single point with band energies, 2 runs (4 atoms, 216 k-points): 8 s (bands at 51 k-points) and 16 s (bands at 203 k-points) on 4 vCPUs.", "r²SCAN+SOC single point with band energies, 4 runs (4 atoms, 189 k-points): from 10 s (bands at 68 k-points) to 14 s (bands at 264 k-points) on 16 vCPUs (AMD EPYC), summing to 48 s.", "BoltzTraP2, band interpolation and Boltzmann transport (4 atoms, 10 bands, 634 irreducible k-points): 33 s on 4 vCPUs (AMD EPYC).", "BoltzTraP2, band interpolation and search for valleys (4 atoms, 10 bands, 634 irreducible k-points): 26 s on 4 vCPUs (AMD EPYC).", "Together these used 19 vCPU-minutes."]}}